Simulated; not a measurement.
{"material": "amorphous SiO₂/largely crystalline HfO₂ with an oxide layer of 50% Mg and 50% U", "family": "dipole layers between amorphous silica and largely crystalline hafnia", "design": {"dopant": "U", "codopant": "Mg", "share": 50}, "added_cations_1e14_per_cm2": {"Mg": 3.63, "U": 3.63}, "method": "Learned potentials made this structure. NEP89 quenched the two films, and PET-MAD relaxed them, and then, with every mass set to 25 u, melted the middle of the stack at 5000 K, held it at 3200 K for 4.5 ps, cooled it to 1400 K in 9 ps and then to 100 K, and relaxed it. r²SCAN at 500 eV (PAW, Γ point, dipole correction) then relaxed it for up to 12 steps, towards 0.12 eV/Å. Atoms tagged 0 stayed where the potentials put them, and those tagged 2 moved as one body. The undoped stacks' and crystalline oxides' values were calculated beforehand in the DFT code, with the same PAW files. A threshold shift is the vacuum step of a blank, which is the same stack with a layer of HfO₂, less this stack's.", "check_against_measurements": "This method missed its check: for six elements, differences between mean shifts were 0.32 V off, where 0.25 was allowed and predicting no change gives 0.44. That supports a large change's direction, and not its size. The other quantities are unchecked. No measured shift was compared for U.", "limits": "There is no silicon channel, gate metal or fixed charge, and the layer was put at the interface by hand. The potentials have no explicit long-range electrostatics. PET-MAD's energies favour large dipoles more than r²SCAN's do, so it probably exaggerates differences between layers. The slab's free faces can set its gap. The melt's height is fixed by an assumed volume for each oxide, which the added thickness mostly repeats.", "note": "This is one small glass. Its step scatters from glass to glass by 0.6 to 1.2 V, depending on the layer, so only the mean of many is a prediction. A state's shares are as the DFT code divides it among the atoms, and another division would give other shares.", "zero_of_the_shifts": "The blank only adds HfO₂ to HfO₂, which should shift nothing, yet its vacuum step lies 0.26 ± 0.05 V from that of the stack with no layer, for an unknown cause. So the zero of these shifts is unsure by about that much, and those from the blank were mostly more negative than the measured ones.", "threshold_shift_of_all_cells_V": {"mean": -0.366, "standard_error": 0.068, "cells": 126, "mean_from_the_stack_with_no_layer": -0.092}, "r2SCAN": {"vacuum_step_hafnia_less_silica_eV": -0.951, "slab_gap_eV": 1.592, "highest_filled_state_shares": {"Si": 0.0, "O": 0.95, "Hf": 0.05, "Mg": 0.0, "U": 0.0}, "lowest_empty_state_shares": {"Si": 0.0, "O": 0.1, "Hf": 0.0, "Mg": 0.0, "U": 0.89}, "threshold_shift_V": -0.29, "largest_force_left_eV_per_angstrom": 0.088, "dopants": {"Mg": {"effective_coordination_number": 4.37, "oxygen_bond_angstrom": 2.038, "share_of_its_oxygens_on_Si": 0.62, "share_of_its_oxygens_on_Hf": 0.38}, "U": {"effective_coordination_number": 4.75, "oxygen_bond_angstrom": 2.043, "share_of_its_oxygens_on_Si": 0.37, "share_of_its_oxygens_on_Hf": 0.47}}, "Si_O_Si_bridges": 40, "oxygens_on_one_Si": 16, "O_O_bonds": 0}, "structure_from_the_learned_potentials": {"cell_angstrom": [10.5, 10.5, 29.0], "elements": "Si Si O O O O Si Si O Si Si Si O O Si O O O O O Si Si Si O Si Si O O Si Si O Si O O O O O Si Si O O O O O O O O O O O Si O Si O O O Si O O O Si O O O O O O O O Si Si O O O O O Hf Hf Hf O O O Hf O O O O O Hf O Hf O Hf O O O O Hf O O Hf O Hf Hf Hf O O Hf Hf O Hf O O O O O Hf O O O O O Hf Hf Hf O Hf O Hf O O O O O O Hf O O O O O Hf O Hf O O O Mg O U O Mg Mg O O Mg O O O O O U U O O O U O", "tags": "111011101000100000101010100111110001000011100110010010100101111001100101112111111212122221212121122212221112112222121112212121122211112222221121111111111111111111111111", "positions_angstrom": [[1.764, 0.772, 11.718], [8.033, 1.114, 9.155], [2.16, 5.922, 9.626], [2.651, 1.291, 7.158], [1.668, 7.348, 13.022], [1.052, 9.954, 12.537], [1.268, 8.413, 11.893], [8.625, 1.405, 6.049], [8.45, 6.554, 12.199], [2.862, 2.906, 7.089], [1.826, 6.92, 8.442], [10.411, 3.842, 5.999], [4.97, 5.875, 12.889], [6.499, 3.457, 7.322], [7.624, 4.631, 7.366], [4.256, 3.054, 6.168], [7.015, 5.874, 6.543], [8.949, 10.359, 5.626], [2.689, 4.326, 13.77], [7.37, 8.236, 5.501], [8.239, 0.329, 11.992], [3.783, 0.12, 7.196], [2.715, 4.41, 9.879], [3.461, 9.398, 6.165], [8.737, 7.858, 11.378], [7.291, 8.768, 8.707], [8.755, 1.414, 7.692], [8.499, 4.112, 16.766], [7.316, 8.855, 15.11], [7.778, 3.901, 10.191], [6.761, 0.902, 12.31], [5.195, 4.549, 11.934], [2.096, 7.242, 5.296], [6.136, 8.044, 7.817], [7.091, 1.838, 5.563], [9.153, 0.92, 13.23], [9.135, 4.276, 6.912], [0.604, 6.722, 5.783], [6.324, 7.329, 6.353], [3.176, 3.6, 8.548], [0.705, 1.977, 12.039], [6.863, 9.753, 16.403], [7.27, 2.462, 9.625], [7.843, 4.937, 8.93], [9.776, 2.42, 5.417], [7.774, 7.976, 10.029], [1.495, 8.498, 8.783], [1.421, 3.504, 6.582], [3.222, 7.095, 7.619], [9.24, 3.634, 10.877], [3.409, 7.758, 6.14], [8.639, 8.682, 7.748], [8.316, 2.869, 15.695], [4.869, 7.239, 5.632], [2.637, 8.67, 10.979], [10.0, 7.893, 5.518], [8.78, 8.806, 6.099], [3.239, 0.984, 12.298], [7.026, 10.352, 8.955], [6.674, 4.42, 11.27], [0.215, 3.476, 11.58], [8.278, 3.419, 14.159], [1.403, 3.753, 10.515], [5.224, 0.85, 6.972], [3.758, 9.966, 8.657], [9.996, 6.306, 14.817], [4.022, 4.461, 10.82], [0.204, 5.249, 5.162], [0.657, 6.54, 7.4], [2.46, 9.532, 9.579], [5.748, 2.313, 6.45], [8.878, 0.713, 10.506], [9.05, 9.907, 19.636], [6.27, 2.669, 20.215], [7.908, 2.616, 23.832], [1.059, 8.124, 17.851], [1.262, 5.746, 14.062], [5.005, 4.216, 19.763], [2.599, 9.551, 18.0], [6.351, 7.797, 18.311], [3.834, 9.832, 19.553], [2.658, 6.12, 23.826], [10.343, 8.04, 19.551], [10.35, 2.619, 23.775], [0.838, 9.338, 15.698], [7.91, 6.114, 23.827], [2.652, 9.62, 23.83], [10.304, 7.871, 21.818], [9.055, 7.868, 23.405], [0.882, 6.277, 19.906], [6.468, 9.616, 22.305], [1.12, 2.525, 20.18], [9.056, 0.865, 23.407], [3.336, 7.488, 18.596], [7.581, 4.362, 22.015], [5.675, 6.094, 20.204], [8.987, 8.199, 17.896], [3.802, 0.867, 23.405], [5.054, 0.866, 21.82], [7.583, 0.863, 22.019], [5.332, 0.761, 16.415], [5.054, 7.865, 21.818], [3.802, 7.868, 23.402], [3.804, 4.368, 23.406], [10.45, 0.897, 19.69], [6.272, 9.577, 20.193], [5.07, 3.397, 13.085], [1.218, 6.12, 22.299], [4.932, 7.939, 19.716], [3.913, 9.798, 16.631], [6.468, 6.114, 22.304], [7.582, 7.867, 22.017], [5.054, 4.366, 21.822], [10.305, 0.867, 21.819], [8.364, 9.238, 12.155], [10.351, 6.12, 23.772], [7.442, 9.512, 18.45], [4.103, 1.63, 17.872], [1.598, 1.439, 14.692], [2.332, 7.871, 22.011], [2.333, 0.87, 22.013], [1.048, 9.537, 20.135], [6.467, 2.613, 22.305], [2.468, 2.634, 18.624], [1.216, 9.62, 22.3], [9.518, 1.764, 15.925], [5.09, 1.013, 19.704], [10.346, 9.62, 23.774], [1.219, 2.619, 22.302], [2.657, 2.62, 23.831], [4.078, 3.608, 15.856], [3.27, 4.627, 18.686], [8.306, 5.468, 19.133], [9.248, 2.417, 19.037], [5.093, 9.616, 23.772], [9.055, 4.364, 23.402], [5.099, 2.616, 23.779], [5.101, 6.12, 23.778], [7.903, 9.616, 23.838], [2.333, 4.369, 22.015], [1.414, 0.802, 18.203], [1.992, 6.073, 17.943], [10.305, 4.365, 21.816], [10.06, 7.764, 16.234], [3.744, 2.561, 20.159], [8.953, 9.224, 14.997], [6.891, 2.094, 15.8], [3.346, 2.245, 13.862], [1.007, 3.862, 17.799], [4.434, 5.058, 14.761], [10.358, 6.044, 17.518], [5.208, 10.379, 13.05], [6.547, 2.292, 13.786], [6.245, 9.01, 13.979], [6.466, 4.949, 15.182], [8.768, 5.224, 13.513], [1.739, 0.395, 10.12], [4.869, 1.117, 14.508], [6.462, 0.753, 18.256], [7.633, 7.325, 15.746], [4.96, 6.379, 16.424], [6.807, 5.883, 17.021], [0.017, 0.372, 14.652], [6.004, 4.423, 17.978], [10.401, 8.012, 11.114], [0.137, 4.516, 12.82], [9.744, 4.347, 18.653], [2.148, 6.068, 15.89]]}, "structure_after_r2SCAN": {"cell_angstrom": [10.5, 10.5, 29.0], "elements": "Si Si O O O O Si Si O Si Si Si O O Si O O O O O Si Si Si O Si Si O O Si Si O Si O O O O O Si Si O O O O O O O O O O O Si O Si O O O Si O O O Si O O O O O O O O Si Si O O O O O Hf Hf Hf O O O Hf O O O O O Hf O Hf O Hf O O O O Hf O O Hf O Hf Hf Hf O O Hf Hf O Hf O O O O O Hf O O O O O Hf Hf Hf O Hf O Hf O O O O O O Hf O O O O O Hf O Hf O O O Mg O U O Mg Mg O O Mg O O O O O U U O O O U O", "tags": "111011101000100000101010100111110001000011100110010010100101111001100101112111111212122221212121122212221112112222121112212121122211112222221121111111111111111111111111", "positions_angstrom": [[1.713, 0.764, 11.666], [8.03, 1.112, 9.14], [2.147, 5.922, 9.629], [2.651, 1.291, 7.158], [1.659, 7.36, 12.984], [0.996, 9.951, 12.486], [1.254, 8.412, 11.848], [8.625, 1.405, 6.049], [8.45, 6.539, 12.131], [2.862, 2.906, 7.089], [1.826, 6.92, 8.442], [10.411, 3.842, 5.999], [4.983, 5.852, 12.856], [6.499, 3.457, 7.322], [7.624, 4.631, 7.366], [4.256, 3.054, 6.168], [7.015, 5.874, 6.543], [8.949, 10.359, 5.626], [2.662, 4.37, 13.68], [7.37, 8.236, 5.501], [8.191, 0.306, 11.925], [3.783, 0.12, 7.196], [2.716, 4.415, 9.869], [3.461, 9.398, 6.165], [8.746, 7.853, 11.341], [7.291, 8.768, 8.707], [8.755, 1.414, 7.692], [8.396, 4.126, 16.709], [7.184, 8.867, 15.003], [7.778, 3.888, 10.169], [6.687, 0.83, 12.176], [5.202, 4.542, 11.889], [2.096, 7.242, 5.296], [6.136, 8.044, 7.817], [7.091, 1.838, 5.563], [9.024, 0.989, 13.178], [9.135, 4.276, 6.912], [0.604, 6.722, 5.783], [6.324, 7.329, 6.353], [3.176, 3.6, 8.548], [0.648, 1.952, 12.011], [6.685, 9.757, 16.28], [7.259, 2.454, 9.608], [7.843, 4.937, 8.93], [9.776, 2.42, 5.417], [7.753, 7.982, 10.028], [1.486, 8.5, 8.76], [1.421, 3.504, 6.582], [3.222, 7.095, 7.619], [9.251, 3.616, 10.819], [3.409, 7.758, 6.14], [8.639, 8.682, 7.748], [8.222, 2.887, 15.616], [4.869, 7.239, 5.632], [2.629, 8.69, 10.957], [10.0, 7.893, 5.518], [8.78, 8.806, 6.099], [3.188, 0.971, 12.236], [7.026, 10.352, 8.955], [6.689, 4.397, 11.262], [0.199, 3.463, 11.556], [8.167, 3.468, 14.096], [1.429, 3.744, 10.543], [5.224, 0.85, 6.972], [3.758, 9.966, 8.657], [9.932, 6.362, 14.716], [4.04, 4.478, 10.776], [0.204, 5.249, 5.162], [0.657, 6.54, 7.4], [2.443, 9.539, 9.549], [5.748, 2.313, 6.45], [8.886, 0.703, 10.476], [8.904, 9.969, 19.468], [6.107, 2.713, 20.078], [7.728, 2.661, 23.704], [0.875, 8.138, 17.729], [1.188, 5.763, 13.999], [4.849, 4.256, 19.645], [2.437, 9.578, 17.885], [6.153, 7.853, 18.161], [3.675, 9.868, 19.431], [2.478, 6.166, 23.698], [10.178, 8.076, 19.445], [10.169, 2.664, 23.647], [0.718, 9.358, 15.589], [7.73, 6.16, 23.7], [2.471, 9.665, 23.702], [10.123, 7.917, 21.691], [8.874, 7.913, 23.277], [0.693, 6.286, 19.761], [6.287, 9.661, 22.177], [0.938, 2.588, 20.046], [8.875, 0.91, 23.279], [3.167, 7.529, 18.471], [7.4, 4.408, 21.888], [5.517, 6.14, 20.052], [8.799, 8.162, 17.827], [3.621, 0.912, 23.277], [4.873, 0.911, 21.693], [7.403, 0.909, 21.891], [5.192, 0.816, 16.315], [4.874, 7.91, 21.69], [3.621, 7.914, 23.274], [3.624, 4.413, 23.279], [10.307, 0.941, 19.567], [6.118, 9.607, 20.057], [5.035, 3.377, 13.023], [1.038, 6.166, 22.171], [4.752, 7.99, 19.601], [3.756, 9.856, 16.531], [6.288, 6.16, 22.176], [7.402, 7.912, 21.889], [4.873, 4.411, 21.694], [10.125, 0.912, 21.692], [8.434, 9.235, 12.144], [10.17, 6.165, 23.644], [7.279, 9.554, 18.33], [3.962, 1.682, 17.772], [1.51, 1.435, 14.619], [2.151, 7.916, 21.883], [2.153, 0.915, 21.886], [0.882, 9.577, 20.008], [6.287, 2.658, 22.177], [2.324, 2.664, 18.519], [1.035, 9.666, 22.172], [9.471, 1.818, 15.802], [4.931, 1.055, 19.584], [10.166, 9.666, 23.647], [1.038, 2.664, 22.174], [2.476, 2.665, 23.703], [4.051, 3.407, 15.628], [3.151, 4.656, 18.536], [8.167, 5.546, 18.981], [9.125, 2.444, 18.835], [4.912, 9.661, 23.645], [8.875, 4.409, 23.275], [4.918, 2.661, 23.651], [4.92, 6.165, 23.65], [7.723, 9.661, 23.71], [2.152, 4.414, 21.888], [1.277, 0.838, 18.091], [1.856, 6.09, 17.825], [10.124, 4.41, 21.689], [9.88, 7.791, 16.148], [3.576, 2.602, 20.057], [8.82, 9.297, 14.945], [6.828, 2.071, 15.713], [3.311, 2.232, 13.81], [0.885, 3.919, 17.697], [4.37, 5.018, 14.699], [10.213, 6.037, 17.354], [5.088, 10.34, 12.907], [6.505, 2.214, 13.686], [6.169, 8.967, 13.819], [6.36, 4.96, 15.179], [8.716, 5.234, 13.459], [1.689, 0.39, 10.071], [4.831, 1.064, 14.378], [6.314, 0.79, 18.139], [7.548, 7.347, 15.642], [4.822, 6.35, 16.409], [6.68, 5.956, 17.016], [-0.083, 0.386, 14.556], [5.907, 4.44, 17.882], [10.407, 7.983, 11.052], [0.092, 4.481, 12.81], [9.617, 4.383, 18.558], [2.108, 6.02, 15.793]]}, "run_times": ["melt and quench of 2 cells with the learned potential PET-MAD, 64 runs (168 atoms): 2,465 to 4,937 s each on 4 vCPUs (AMD EPYC, Intel Xeon).", "r²SCAN relaxation, 128 runs (168 atoms): 427 to 2,432 s each on 16 vCPUs (AMD EPYC, Intel Xeon).", "HSE06 single point, 4 runs (168 atoms): 837 to 1,033 s each on 16 vCPUs (AMD EPYC)."]}